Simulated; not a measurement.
{"property": "adsorption energy", "adsorbate": "BF3", "adsorbate_name": "boron trifluoride", "adsorbate_formula": "BF3", "surface": "bare rutile SnO₂(110)", "series": ["Adsorption of the compounds MF3 on bare rutile SnO₂(110), changing the central atom M", "Adsorption of BF3 on bare oxides, changing the oxide", "Adsorption of BF3 on rutile SnO₂(110), changing how the surface is ended"], "definition": "The energy of the slab with one adsorbate, less those of the relaxed clean slab and the free adsorbate, so that a negative one means binding. It has no zero-point, thermal or spin–orbit term.", "method": "Plane-wave PAW DFT, with a dipole correction and Gaussian smearing of 0.01 eV, extrapolated to none. r²SCAN+rVV10 relaxed the slabs at a cutoff of 570 eV with the Γ point. rev-vdW-DF2, RPBE-D3, HSE06-D3 and ωB97M-V are self-consistent single points on those structures, at 510 eV (570 for ωB97M-V). D3 is the dftd3 library's, with zero damping for RPBE and Becke–Johnson damping for HSE06. The free adsorbate is in a box, at Γ. The DFT code's cutoffs are the middle of a smooth edge, and its single points have its search for lower electronic states. The slab's runs have no spin, and that with the adsorbate was tested for a magnetic state.", "slab": "The slab was cut from the bulk crystal, with 4 trilayers, of which the lowest 2 are held. Its back is bare and relaxed. Its cell has 96 O and 48 Sn, and one adsorbate on one side, which is 0.78 per nm².", "search": "The learned potential PET-MAD with D3 and another learned potential proposed poses from 208 starts and 48 further moves. DFT took a few steps in 12 trials, and went on to relax 6. The search was for the whole molecule, and didn't look for its reactions, whose products may lie much lower. Starts were put in contact, so a barrier may lie between the gas and a structure here.", "known_errors": "Against 25 measured energies of small molecules on bare MgO, TiO₂ and ZnO, r²SCAN+rVV10 passed our check. It missed them by 0.12 eV on average (20% of their mean), always binding too strongly, and changes between like cases by 0.08 eV (23%). The other methods' errors in the energies were 9% in rev-vdW-DF2, 17% in RPBE-D3, 24% in HSE06-D3 and 19% in ωB97M-V. None of those adsorbates had B or F, so this case counts as unchecked. In 76 adsorptions of molecules on silicon and, less often, its oxide and nitride, mostly weak ones, the mean differences from our values corrected to CCSD(T) were 8% (0.05 eV) for r²SCAN+rVV10, 10% for rev-vdW-DF2, 12% for ωB97M-V, 15% for RPBE-D3 and 17% for HSE06-D3. In 70 random cases, two searches that were at least as thorough as this one differed by over 0.05 eV in five (by up to 1.2 eV, or about 50%), and in a sixth only one of them found a minimum with the molecule whole. So a lower structure is missed in a few per cent or more. In 25 cases, 1.3 to 2 times the area moved the energy by 0.02 eV on average (1%), and 0.19 at most. In 27 cases on nine crystalline faces, a slab half as thick again moved it by 0.01 eV on average (1%) and 0.08 at most, but on rutile TiO₂(110) the thickness moved it by up to 0.3 eV (12%).", "notes": ["Binding on this face changes with the number of layers. On the bare slab, split water is bound about 0.1 eV (6%) more weakly than with five or six."], "adsorption_energy_eV": {"r²SCAN+rVV10": -1.07, "rev-vdW-DF2": -0.63, "RPBE-D3": -0.26, "HSE06-D3": -0.85, "ωB97M-V": -1.05}, "agreement": "The 5 functionals agree on the sign. They span 0.81 eV, or 76% of r²SCAN+rVV10's value.", "lower_product_from_another_start": {"about": "So in r²SCAN+rVV10 the whole adsorbate is at best metastable. The barrier to this wasn't calculated and may be high, and other products may lie lower.", "binding": "It is split into BF2 (bonded to the surface's O and Sn) and F (bonded to the surface's Sn). Within the adsorbate 1 B–F bond opened. Within the slab 2 Sn–O bonds opened and 1 Sn–O bond formed.", "energy_from_the_same_zero_eV": {"r²SCAN+rVV10": -2.27, "rev-vdW-DF2": -1.79, "RPBE-D3": -1.56, "HSE06-D3": -2.09, "ωB97M-V": -2.34}}, "log10_of_the_desorption_rate_per_s": {"about": "Only an estimate, which takes the binding energy for the barrier. Its prefactor of 1e16 per second is assumed, and could be off by two or three powers of ten. Each 0.1 eV of error in the energy is about another, and r²SCAN+rVV10 mostly binds too strongly, so the true rate is probably higher, and may lie outside the range. A reaction may come first.", "150 °C": {"r²SCAN+rVV10": 3, "range_over_the_functionals": [3, 13]}, "300 °C": {"r²SCAN+rVV10": 7, "range_over_the_functionals": [7, 14]}}, "in_r²SCAN+rVV10": {"geometry": {"about": "A bond here is a distance within 0.4 Å of the sum of two covalent radii, or 0.3 Å with H.", "binding": "Its B is bonded to 1 O of the surface; 2 of its F are each bonded to 1 Sn of the surface.", "bonds_to_the_surface": {"adsorbate B (which had bonds to 3 F) to surface O (which had bonds to 3 Sn)": {"ang": [1.53], "bond_index_ICOBI": [0.72]}, "adsorbate F (which had bonds to 1 B) to surface Sn (which had bonds to 5 O)": {"ang": [2.2, 2.2], "bond_index_ICOBI": [0.23, 0.23]}}, "height_of_its_lowest_B_over_the_outermost_O_ang": 0.58, "its_most_changed_bonds_free_and_adsorbed_ang": {"B–F": [[1.311, 1.452], [1.311, 1.452], [1.311, 1.314]]}, "angles_free_and_adsorbed_deg": {"at its bonded B": [[120.0, 120.0, 120.0], [108.8, 112.2, 112.2]]}, "largest_move_in_the_slab_but_for_H_ang": {"O": 0.38}, "shortest_distance_to_its_periodic_images_ang": 9.8}, "parts_of_the_energy_eV": {"straining_the_slab": 0.57, "straining_the_adsorbate": 1.88, "joining_the_two_in_those_shapes": -3.52}, "rVV10's_term_within_the_whole_eV": -0.3, "bader_charges_e": {"net_on_the_adsorbate's_atoms": 0.02, "at_its_closest_bonds_before_and_after": {"adsorbate B (which had bonds to 3 F)": [2.51, 2.49], "surface O (which had bonds to 3 Sn)": [-1.27, -1.43], "adsorbate F (which had bonds to 1 B)": [-0.84, -0.82], "surface Sn (which had bonds to 5 O)": [2.53, 2.6]}}, "dipole_of_the_free_adsorbate_debye": 0.0, "shift_of_the_vacuum_level_on_adsorption_eV": 0.23, "vibrations": {"about": "Harmonic and unscaled. The slab is fixed but for atoms bonded to the adsorbate (unless 6.5 or more times as heavy as their partner), so some modes are partly the slab's. The zero-point change is with all of it fixed. The adsorbed list has only modes with over 12% of their kinetic energy on the adsorbate. Modes against the surface are rough, and those under 100 cm⁻¹ aren't listed.", "free_per_cm": [1465, 1461, 886, 684, 477, 476], "adsorbed_per_cm": [1341, 908, 818, 720, 624, 565, 517, 438, 406, 316, 281, 280, 255, 247, 168, 135, 127, 126], "change_of_zero_point_energy_on_adsorption_eV": 0.04}, "structure": {"about": "In Å, from the slab's nearest atom, with z along the outward normal.", "cell_ang": [[11.709, 0.0, 0.0], [4.018, 10.997, 0.0], [0.0, 0.0, 30.0]], "adsorbate": ["B -0.24 0.34 1.48", "F 0.25 1.71 1.54", "F 0.29 -0.41 2.41", "F -1.69 0.36 1.54"], "nearest_atoms_of_the_slab": ["O 0.00 0.00 0.00", "Sn 0.61 2.02 -0.61", "Sn -2.11 0.12 -0.61", "O -1.42 2.03 -0.67", "O 2.59 -0.90 0.89", "O -0.04 -2.74 0.89", "O 2.63 1.83 -0.35", "O -2.62 -1.84 -0.35", "O -4.11 0.17 -0.44", "O 1.25 3.92 -0.44", "Sn 1.26 -1.81 -0.25", "O -3.86 2.74 0.88", "O -1.25 4.56 0.88"]}}, "orbital_levels_from_the_vacuum_eV": {"about": "A thin slab's edges differ from a thick crystal's, and may be those of either face. An empty level within 1.2 eV of the vacuum is left out.", "r²SCAN+rVV10": {"clean_slab_over_the_whole_zone": {"highest_filled": -7.83, "lowest_empty": -6.4}, "free_adsorbate": {"highest_filled": -10.54}, "with_the_adsorbate_on_the_mesh": {"highest_filled": -8.07, "lowest_empty": -6.59, "shares_of_those_on_the_adsorbate": [0.0, 0.0]}}, "HSE06": {"clean_slab_over_the_whole_zone": {"highest_filled": -8.64, "lowest_empty": -6.22}, "free_adsorbate": {"highest_filled": -11.84}, "with_the_adsorbate_on_the_mesh": {"highest_filled": -8.91, "lowest_empty": -6.44, "shares_of_those_on_the_adsorbate": [0.0, 0.0]}}}, "runs_below": "They are those on the slab with its adsorbate, and any that ran out of memory. The references' had like inputs, and are left out with their warnings. The first steps were stopped after six on purpose, which the DFT code can call a failure.", "run_times": ["relaxations with a learned potential, and not DFT (148 atoms): 22 s on one shared H100.", "search for poses with the learned potential PET-MAD-S 1.6.0 and D3 (148 atoms): 1,609 s on 16 vCPUs (AMD EPYC).", "r²SCAN+rVV10 first steps from several poses in the DFT code, 4 runs (148 atoms): 179 to 422 s each on 8 vCPUs (AMD EPYC).", "r²SCAN+rVV10 relaxation, 4 runs (148 atoms): 161 to 262 s each on 8 vCPUs (AMD EPYC, Intel Xeon).", "r²SCAN+rVV10 forces at displaced structures, for vibrations, in the DFT code (148 atoms): 3,119 s on 8 vCPUs (Intel Xeon).", "r²SCAN+rVV10 single point, 2 runs (148 atoms): 163 to 270 s each on 8 vCPUs (AMD EPYC).", "rev-vdW-DF2 and RPBE single points, 2 runs (148 atoms): 82 to 112 s each on 8 vCPUs (AMD EPYC, Intel Xeon).", "HSE06 single point, 2 runs (148 atoms): 484 to 670 s each on 8 vCPUs (AMD EPYC).", "ωB97M-V single point, 2 runs (148 atoms): 2,161 to 2,462 s each on 8 vCPUs (AMD EPYC)."]}